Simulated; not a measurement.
{"formula": "Nb8Ge", "space_group": "Fmmm", "property": "orbital make-up of the electronic states", "method": {"name": "r²SCAN, with Löwdin's projections of the states", "program": "our DFT code", "known_error": "In our tests on 61 crystals, our DFT code and VASP agreed within 0.05 eV on a centre and 1 point on a share nine times in ten, but another choice of orbitals often changes a share by 10 to 60% of itself, and typically moves a centre by 0.1 eV, or by 0.3 for an early metal's d and 0.7 for a metal's p."}, "notes": ["Our DFT code projects the states on free atoms' orbitals, made orthogonal by Löwdin's method, and our own script averages over energy, so counts and shares are approximate.", "A shell's centre is the mean energy of the middle 80% of its filled states, over all its element's atoms, and its marks are the means around their 10% and 90% points. Its count includes its share of the bonds, so a formally empty shell has one too.", "Energies are from the Fermi level, and states are counted down to −17 eV. A shell may have gaps between its marks, so its centre is a mean and needn't be a level. Weight in a distant band can pull a mark far out, and the centre too.", "Densities of states are of both spins, and are converged to about 5%, except beside narrow peaks and in dips. Those at the Fermi level are averaged over about 0.1 eV, so beside a steep edge they take in its tail.", "The rest of the states lies in shells that aren't named, such as most elements' outer s, or in no orbital, as between the atoms. Most metals' empty p shells aren't projected on, so their neighbours' counts and shares take in part of that weight."], "values": {"filled_shells": {"Nb 4d": {"electrons_per_atom": 4.2, "centre_eV": -1.8, "lower_mark_eV": -3.7, "upper_mark_eV": -0.4}, "Ge 4s": {"electrons_per_atom": 1.3, "centre_eV": -9.34, "lower_mark_eV": -9.7, "upper_mark_eV": -5.1}, "Ge 4p": {"electrons_per_atom": 2.9, "centre_eV": -3.5, "lower_mark_eV": -4.8, "upper_mark_eV": -1.1}}, "states_at_the_fermi_level_per_eV_per_atom": 0.83, "mean_states_per_eV_per_atom_in_ranges_from_the_fermi_level": {"−1.5 to 0 eV": 1.27, "−0.3 to 0 eV": 0.94, "0 to 0.3 eV": 0.86, "0 to 1.5 eV": 0.67}, "shares_at_the_fermi_level_percent": {"Nb 4d": 85, "Ge 4p": 3, "the rest": 11}, "states_at_the_fermi_level_per_eV_per_atom_of_its_element": {"Nb 4d": 0.79, "Ge 4s": 0.036, "Ge 4p": 0.22}}, "structure": {"cell": {"a": 4.63, "b": 9.849, "c": 13.966}, "sites": [["Nb", "8h", 0, 0.3302, 0], ["Nb", "8i", 0, 0, 0.3376], ["Nb", "16m", 0, 0.1649, 0.1651], ["Ge", "4a", 0, 0, 0]], "relaxed_in": "r²SCAN", "starting_structure": "a calculated one from the Alexandria database"}, "ground_state": {"method": "r²SCAN", "program": "our DFT code", "energy_above_hull_meV_per_atom": 95, "magnetic_order": "none"}, "notes_on_the_results": {"notes": ["Within 1.5 eV of the Fermi level the density of states, per eV and atom and averaged over about 0.1 eV, is highest (1.55) at the lower end of that range. Within 1.5 eV of the Fermi level it is lowest (0.34) at +1.15 eV."]}, "run_times": {"this_property": ["Our DFT code, r²SCAN single point with density of states (9 atoms, 9×9×9 k-mesh, 16×16×16 k-mesh for the density of states): 38 s on 16 vCPUs (AMD EPYC)."]}}